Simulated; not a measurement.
{"formula": "LaGaSn", "space_group": "P3m1", "property": "Bader charges", "method": {"name": "r²SCAN, with Bader's analysis of the density", "program": "our DFT code", "known_error": "In our tests on over 100 crystals, our DFT code's and VASP's mean charges of an element differed by 0.01 e in the median, and by about 0.3 e at most, in perchlorates, where our DFT code's match a calculation with all the electrons."}, "notes": ["A Bader charge is not an oxidation state: in a salt it's usually smaller, and in an alloy it also counts how the atoms share the space.", "Our own script averages the atoms' charges, and gives any maximum of the density on a bond between two like atoms of a non-metal or metalloid to those atoms.", "Electrons between the atoms, as in an electride, count as an atom's unless the density has a maximum there.", "The values leave out spin–orbit coupling."], "values": {"mean_charges_e": {"La": 1.42, "Ga": -0.58, "Sn": -0.84}, "mean_basin_volumes_Å3": {"La": 24.8, "Ga": 23.9, "Sn": 32.7}}, "structure": {"cell": {"a": 4.462, "c": 4.718}, "sites": [["La", "1a", 0, 0, 0], ["Ga", "1b", "1/3", "2/3", 0.362], ["Sn", "1c", "2/3", "1/3", 0.551]], "relaxed_in": "r²SCAN", "starting_structure": "a calculated one from the Alexandria database"}, "ground_state": {"method": "r²SCAN", "program": "our DFT code", "energy_above_hull_meV_per_atom": 0, "magnetic_order": "none"}, "run_times": {"this_property": ["Our DFT code, r²SCAN single point with Bader charges (3 atoms, 3,150 k-points): 28 s on 4 vCPUs (AMD EPYC)."]}}